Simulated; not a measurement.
{"formula": "Y2MnPdC", "space_group": "P4/mmm", "property": "magnetic moments under pressure", "method": {"name": "r²SCAN, from cells of slightly less and more volume with the shape and atoms relaxed, at 0 K", "program": "dft", "known_error": "In our tests of r²SCAN on three strongly magnetic metals, the net moment's fall with pressure was within 12% of the measured one in two of them, but three times too small in YFe₂, and in 29 crystals whose d ln m/d ln V was 1 or more, another meta-GGA found no magnetic order in half, and typically differed by a factor of two in the rest."}, "notes": ["The remaining notes are on the crystal's structure and ground state.", "r²SCAN can give a metal moments that are too large, or that the real one lacks, and can choose the wrong order."], "structure": {"cell": {"a": 4.923, "c": 3.861}, "sites": [["Y", "2e", 0, 0.5, 0.5], ["Mn", "1a", 0, 0, 0], ["Pd", "1c", 0.5, 0.5, 0], ["C", "1b", 0, 0, 0.5]], "relaxed_in": "r²SCAN", "starting_structure": "a calculated one from the Alexandria database"}, "values": {"log_moment_slope_with_log_volume": 0.89, "hydrostatic_bulk_modulus_GPa": 99.7}, "ground_state": {"method": "r²SCAN", "program": "dft", "energy_above_hull_meV_per_atom": 24, "magnetic_order": "antiferromagnetic"}, "notes_on_the_results": {"notes": ["With 2% less and more volume (steps of 0.02 in ln V), and the shape and atoms relaxed, in the same magnetic order, the pressure changes by +2.08 and −1.91 GPa, which is a bulk modulus of 99.7 GPa. Each 1% of volume changes a by 0.35% and c by 0.31%.", "The integral of the spin density's size, which is 0.87 μB per atom, changes by −1.79% when squeezed and by +1.77% when stretched, so d ln m/d ln V is 0.89."]}, "run_times": {"this_property": ["r²SCAN relaxation in a fixed cell, 5 runs (10 atoms, 490 k-points, spin-polarised, 1 step): 16 to 34 s each on 16 vCPUs (Intel Xeon), summing to 2.0 min."]}}